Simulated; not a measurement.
{"subject": "A step of wet etching: the Si–O bond of SiF₃–OSi(CH₃)₃, attacked in water by HF, with 3 further water molecules", "context": "The cluster is a free molecule that stands for one site of a silylated oxide or low-k film, with no lattice to hold it. The etchant is met in dilute HF. Clusters and etchants are crossed systematically, so this needn't be a workable etch, and one step's rate isn't a film's etch rate.", "cluster_smiles": "C[Si](C)(C)[O:2][Si:1](F)(F)F", "etchant_smiles": "[FH:3]", "numbered_atoms": "1 is the centre, 2 leaves it, and 3 or an atom like it attacks. Protons on N, O, S and halogens are free to move, so the names are of the starting forms.", "total_charge": 0, "method": {"search": "A learned potential (OrbMol-v2), with a correction for the solvent that we fitted to DFT, searched at random for the complexes, intermediates and saddles, with protons passing directly or by way of the other molecules. It kept only paths on which the named etchant breaks the named bond, though a water may bind the centre too, and which leave the cluster's other bonds whole. So an attack by another of the molecules, on another bond or on a capping group may be faster. Most of that search ran on a quicker network that we taught to copy the potential, which then refined the lowest. All structures are closed shells, so no path by way of radicals, or of the solid's own electrons and holes, was searched.", "structures_and_vibrations": "B3LYP-D4 in PySCF, in a C-PCM continuum of water with SMD's radii (but at least 2 Å for metals), then converged the lowest candidates, followed each saddle downhill to both its ends by relaxations in short steps, and gave the vibrations, by differences of its forces. Its basis is def2-SVP on H to F, and def2-TZVP on heavier atoms without the main groups' f functions, with diffuse functions on N, chalcogens and halogens. Every structure, vibration and energy here is from DFT or beyond. ", "energies": "Final energies are single points by PySCF, in the def2-TZVPD basis with density fitting, in SMD's continuum of water at 25 °C, with SMD18's radii for Br and I and at least 2 Å for each metal. Elements past Kr have def2's scalar-relativistic core potentials, and there is no other relativity, no spin–orbit coupling and no counterpoise correction. The second continuum is C-PCM, with 1.2 times the van der Waals radii (1.32 Å for H, and at least 2.4 Å for metals) and no surface tensions. The values in a vacuum are on the same structures. There most ions with two or more negative charges don't bind their last electrons, which only the basis holds in. CCSD(T) is a composite estimate of its basis limit in a vacuum, with ωB97M-V's solvation energy added: Hartree–Fock in quadruple zeta, MP2's correlation extrapolated from triple and quadruple zeta (both by PySCF), and Psi4's DLPNO-CCSD(T) less its local MP2 in triple zeta, with its normal cut-offs, but for a tight one on pairs and looser ones on triples. The bases are jun-cc-pV(n+d)Z for H, B to F and Al to Cl, cc-pwCVnZ for the d block, and aug-cc-pwCVnZ less its highest diffuse shell for the heavier p block, with core potentials from Cu on. The d block's outer cores and the heavier p block's d shells are correlated, and other cores are frozen. On 14 small reactions of ours, the local approximation was 0.014 eV (0.6% of their mean size) from canonical CCSD(T) on average, and at most 0.04 eV (3%), and bound every complex a little too weakly.", "charges_and_bond_orders": "Charges, Wiberg's bond orders (both in intrinsic atomic orbitals) and frontier levels are ωB97M-V's in SMD. Atoms are numbered by their lines in that point's own structure, and angles are in degrees.", "free_energies": "A free energy adds to each method's energy the zero-point and thermal terms of a rigid rotor and harmonic oscillator, with Grimme's free-rotor entropy for soft modes, at 1 mol/L. Each state is the lowest arrangement that was found for it, with no symmetry number or entropy of conformers, so values are for one bond. Changes of conformer and of hydrogen bonds, the moves of protons away from an intermediate's centre or within the reactants' and products' complexes, and a metal's uptake of water are all taken to be fast.", "barriers_and_rates": "The barrier is the largest rise in free energy along the path, from the separate reactants, their complex, or any intermediate that is reached before that rise's top. B3LYP-D4, with estimated thermal terms, judges which minima off the path are so reached. But where such a minimum seemed deep enough to raise the barrier, and its way in lay within about 30 kJ/mol of that top, ωB97M-V at 25 °C settles it for all methods. Every method's barrier is along the path that is lowest by ωB97M-V, which needn't be its own lowest. Rates are Eyring's, with no tunnelling or recrossing. The continuum is that of pure water at 25 °C at every temperature, which is a rough stand-in for a hot or concentrated bath, and its own entropy is counted in the energy. Bringing molecules together costs a gas's entropy here, so a barrier from the separate reactants probably grows too fast with temperature, by roughly 15 kJ/mol in 100 K, and these rates give no reliable activation energy."}, "known_errors": "These calculations missed their check against measurements, in every method. On 31 measured rates of molecules in water, ωB97M-V's barriers are 13 kJ/mol (17%) off on average, which is over a hundredfold in rate. It orders 49 of 53 clearly different pairs of molecules' rates rightly, but its differences are about as far off as the measured ones are large. Against 19 etch rates of Si, Ge and their compounds, each taken as one site's barrier, it's 27 kJ/mol (30%) off, and orders only 16 of 21 clear pairs rightly, so it doesn't predict selectivities. Its 22 activation energies are 30 kJ/mol (51%) too low on average. No molecule tested an oxidation, fluoride's attack on Si, or any bond of Si or Ge but Si–O, and nothing tested HfO₂, ZrO₂, a low-k film or any III–V compound but AlN. For Si–O bonds, ωB97M-V's barriers are 13 kJ/mol (19%) too high on average for four methylsiloxanes with H₃O⁺ and OH⁻, but 30 (30%) too low against six etch rates of silica. In our own tests, three new searches in place of the one, with an earlier and less thorough way of following them up, moved 102 barriers by 4 kJ/mol (6%) on average, 13 of them by over 10, and by at most 26. Converging and vibrating the structures again in a triple-zeta basis on every atom moved 21 smaller cases' barriers by 1.2 kJ/mol (1.4%) on average, and by at most 4. The forces leave out the grid's response. Adding it, on a finer grid, moved 34 structures' free energies by 0.3 kJ/mol on average (0.4% of a typical barrier), and by at most 3.", "separate_reactants": {"about": "The zero of every level is the cluster alone at 1 mol/L, and the etchant together with its waters at 1 mol/L, each in the continuum.", "cluster": {"centre": "Si6", "centre's_charge": 2.14, "centre's_neighbours": [{"atoms": "Si6–O5", "group": "O(Si), which leaves", "length_ang": 1.567, "bond_order": 0.84, "charge": -1.01, "hydrogen_bonds_accepted": 0}, {"atoms": "Si6–F7", "group": "F", "length_ang": 1.59, "bond_order": 0.65, "charge": -0.57, "hydrogen_bonds_accepted": 0, "angle_from_the_leaving_atom": 113}, {"atoms": "Si6–F8", "group": "F", "length_ang": 1.588, "bond_order": 0.66, "charge": -0.57, "hydrogen_bonds_accepted": 0, "angle_from_the_leaving_atom": 112}, {"atoms": "Si6–F9", "group": "F", "length_ang": 1.59, "bond_order": 0.65, "charge": -0.57, "hydrogen_bonds_accepted": 0, "angle_from_the_leaving_atom": 113}], "highest_filled_eV": -10.622, "lowest_empty_eV": 0.702}, "etchant_with_its_waters": {"molecules": "HF + 3 H₂O", "highest_filled_eV": -11.694}}, "mechanism": "associative: the centre takes a new group, and the bond breaks afterwards", "lowest_path_found": [{"point": "the reactants' complex", "molecules": "Si₂C₃H₉OF₃ + HF + 3 H₂O", "free_energy_at_25_C_kJ_per_mol": {"ωB97M-V": 27.2, "PBE0-D3(BJ)": 28.3, "r²SCAN-D4": 24.2, "LC-ωPBE-D3(BJ)": 29.0, "ωB97M-V in C-PCM": 37.7}, "energy_without_thermal_terms_by_ωB97M-V_kJ_per_mol": -26.2, "centre": "Si6", "centre's_charge": 2.12, "centre's_neighbours": [{"atoms": "Si6–O5", "group": "O(Si), which leaves", "length_ang": 1.572, "bond_order": 0.84, "charge": -1.0, "hydrogen_bonds_accepted": 0}, {"atoms": "Si6–F7", "group": "F", "length_ang": 1.594, "bond_order": 0.65, "charge": -0.57, "hydrogen_bonds_accepted": 0, "angle_from_the_leaving_atom": 112}, {"atoms": "Si6–F8", "group": "F", "length_ang": 1.587, "bond_order": 0.66, "charge": -0.57, "hydrogen_bonds_accepted": 0, "angle_from_the_leaving_atom": 113}, {"atoms": "Si6–F9", "group": "F", "length_ang": 1.587, "bond_order": 0.66, "charge": -0.57, "hydrogen_bonds_accepted": 0, "angle_from_the_leaving_atom": 113}], "imaginary_modes_counted_as_real_per_cm": ["6i"]}, {"point": "saddle 1", "what": "Between the two ends of its descents, Si6–F10 forms, H23 moves from F10 to O12 and H27 moves from O12 to O11.", "unstable_mode_per_cm": "264i", "that_mode_mostly_changes": ["F10–H23", "Si6–F10", "O12–H23"], "free_energy_at_25_C_kJ_per_mol": {"ωB97M-V": 40.6, "PBE0-D3(BJ)": 44.0, "r²SCAN-D4": 36.0, "LC-ωPBE-D3(BJ)": 42.8, "ωB97M-V in C-PCM": 50.3}, "energy_without_thermal_terms_by_ωB97M-V_kJ_per_mol": -15.2, "centre": "Si6", "centre's_charge": 2.08, "centre's_neighbours": [{"atoms": "Si6–O5", "group": "O(Si), which leaves", "length_ang": 1.597, "bond_order": 0.78, "charge": -0.99, "hydrogen_bonds_accepted": 1}, {"atoms": "Si6–F7", "group": "F", "length_ang": 1.624, "bond_order": 0.6, "charge": -0.6, "hydrogen_bonds_accepted": 0, "angle_from_the_leaving_atom": 102}, {"atoms": "Si6–F8", "group": "F", "length_ang": 1.595, "bond_order": 0.65, "charge": -0.57, "hydrogen_bonds_accepted": 0, "angle_from_the_leaving_atom": 120}, {"atoms": "Si6–F9", "group": "F", "length_ang": 1.597, "bond_order": 0.65, "charge": -0.57, "hydrogen_bonds_accepted": 0, "angle_from_the_leaving_atom": 117}, {"atoms": "Si6–F10", "group": "F", "length_ang": 2.257, "bond_order": 0.19, "charge": -0.58, "hydrogen_bonds_accepted": 1, "angle_from_the_leaving_atom": 84}], "other_changing_bonds": [{"atoms": "F10–H23", "length_ang": 1.144, "bond_order": 0.4}, {"atoms": "O12–H23", "length_ang": 1.202, "bond_order": 0.42}]}, {"point": "intermediate 1", "what": "an adduct", "molecules": "Si₂C₃H₉OF₄⁻ + H₃O⁺ + 2 H₂O", "free_energy_at_25_C_kJ_per_mol": {"ωB97M-V": 15.1, "PBE0-D3(BJ)": 17.9, "r²SCAN-D4": 9.8, "LC-ωPBE-D3(BJ)": 14.8, "ωB97M-V in C-PCM": 32.7}, "energy_without_thermal_terms_by_ωB97M-V_kJ_per_mol": -50.9, "centre": "Si6", "centre's_charge": 2.04, "centre's_neighbours": [{"atoms": "Si6–O5", "group": "O(Si), which leaves", "length_ang": 1.647, "bond_order": 0.69, "charge": -1.0, "hydrogen_bonds_accepted": 1}, {"atoms": "Si6–F7", "group": "F", "length_ang": 1.634, "bond_order": 0.6, "charge": -0.6, "hydrogen_bonds_accepted": 0, "angle_from_the_leaving_atom": 120}, {"atoms": "Si6–F8", "group": "F", "length_ang": 1.685, "bond_order": 0.53, "charge": -0.64, "hydrogen_bonds_accepted": 0, "angle_from_the_leaving_atom": 93}, {"atoms": "Si6–F9", "group": "F", "length_ang": 1.637, "bond_order": 0.6, "charge": -0.6, "hydrogen_bonds_accepted": 0, "angle_from_the_leaving_atom": 119}, {"atoms": "Si6–F10", "group": "F", "length_ang": 1.729, "bond_order": 0.48, "charge": -0.61, "hydrogen_bonds_accepted": 1, "angle_from_the_leaving_atom": 92}]}, {"point": "saddle 2", "what": "Between the two ends of its descents, Si6–O12 forms, H25 moves from O13 to O11 and H27 moves from O11 to O5.", "unstable_mode_per_cm": "63i", "that_mode_mostly_changes": ["Si6–O12"], "free_energy_at_25_C_kJ_per_mol": {"ωB97M-V": 33.5, "PBE0-D3(BJ)": 41.7, "r²SCAN-D4": 29.4, "LC-ωPBE-D3(BJ)": 37.4, "ωB97M-V in C-PCM": 47.5}, "energy_without_thermal_terms_by_ωB97M-V_kJ_per_mol": -31.4, "centre": "Si6", "centre's_charge": 2.03, "centre's_neighbours": [{"atoms": "Si6–O5", "group": "O(Si), which leaves", "length_ang": 1.698, "bond_order": 0.62, "charge": -0.96, "hydrogen_bonds_accepted": 1}, {"atoms": "Si6–F7", "group": "F", "length_ang": 1.677, "bond_order": 0.53, "charge": -0.62, "hydrogen_bonds_accepted": 0, "angle_from_the_leaving_atom": 90}, {"atoms": "Si6–F8", "group": "F", "length_ang": 1.658, "bond_order": 0.58, "charge": -0.61, "hydrogen_bonds_accepted": 0, "angle_from_the_leaving_atom": 149}, {"atoms": "Si6–F9", "group": "F", "length_ang": 1.633, "bond_order": 0.58, "charge": -0.61, "hydrogen_bonds_accepted": 0, "angle_from_the_leaving_atom": 107}, {"atoms": "Si6–F10", "group": "F", "length_ang": 1.682, "bond_order": 0.53, "charge": -0.63, "hydrogen_bonds_accepted": 0, "angle_from_the_leaving_atom": 88}, {"atoms": "Si6–O12", "group": "OH₂", "length_ang": 2.866, "bond_order": 0.07, "charge": -0.72, "hydrogen_bonds_accepted": 1, "angle_from_the_leaving_atom": 76}], "other_changing_bonds": [{"atoms": "O5–H27", "length_ang": 1.487, "bond_order": 0.2}, {"atoms": "O11–H25", "length_ang": 1.064, "bond_order": 0.58}, {"atoms": "O11–H27", "length_ang": 1.046, "bond_order": 0.62}, {"atoms": "O13–H25", "length_ang": 1.433, "bond_order": 0.25}], "other_imaginary_modes_counted_as_real_per_cm": ["20i"]}, {"point": "intermediate 2", "what": "an adduct", "molecules": "Si₂C₃H₁₂O₂F₄ + 2 H₂O", "free_energy_at_25_C_kJ_per_mol": {"ωB97M-V": 0.0, "PBE0-D3(BJ)": 14.8, "r²SCAN-D4": 3.2, "LC-ωPBE-D3(BJ)": 4.2, "ωB97M-V in C-PCM": 13.6}, "energy_without_thermal_terms_by_ωB97M-V_kJ_per_mol": -75.3, "centre": "Si6", "centre's_charge": 2.0, "centre's_neighbours": [{"atoms": "Si6–O5", "group": "OH(Si), which leaves", "length_ang": 1.871, "bond_order": 0.41, "charge": -0.81, "hydrogen_bonds_accepted": 0}, {"atoms": "Si6–F7", "group": "F", "length_ang": 1.671, "bond_order": 0.52, "charge": -0.63, "hydrogen_bonds_accepted": 0, "angle_from_the_leaving_atom": 87}, {"atoms": "Si6–F8", "group": "F", "length_ang": 1.67, "bond_order": 0.53, "charge": -0.64, "hydrogen_bonds_accepted": 0, "angle_from_the_leaving_atom": 87}, {"atoms": "Si6–F9", "group": "F", "length_ang": 1.67, "bond_order": 0.55, "charge": -0.63, "hydrogen_bonds_accepted": 0, "angle_from_the_leaving_atom": 176}, {"atoms": "Si6–F10", "group": "F", "length_ang": 1.668, "bond_order": 0.55, "charge": -0.63, "hydrogen_bonds_accepted": 0, "angle_from_the_leaving_atom": 90}, {"atoms": "Si6–O12", "group": "OH₂", "length_ang": 1.899, "bond_order": 0.4, "charge": -0.69, "hydrogen_bonds_accepted": 0, "angle_from_the_leaving_atom": 87}]}, {"point": "saddle 3", "what": "Between the two ends of its descents, Si6–O5 breaks and H26 moves from O12 to O11.", "unstable_mode_per_cm": "59i", "that_mode_mostly_changes": ["O5–Si6"], "free_energy_at_25_C_kJ_per_mol": {"ωB97M-V": 43.3, "PBE0-D3(BJ)": 49.2, "r²SCAN-D4": 40.3, "LC-ωPBE-D3(BJ)": 45.6, "ωB97M-V in C-PCM": 62.0}, "energy_without_thermal_terms_by_ωB97M-V_kJ_per_mol": -21.7, "centre": "Si6", "centre's_charge": 2.05, "centre's_neighbours": [{"atoms": "Si6–O5", "group": "OH(Si), which leaves", "length_ang": 3.087, "bond_order": 0.04, "charge": -0.9, "hydrogen_bonds_accepted": 0}, {"atoms": "Si6–F7", "group": "F", "length_ang": 1.681, "bond_order": 0.54, "charge": -0.64, "hydrogen_bonds_accepted": 0, "angle_from_the_leaving_atom": 86}, {"atoms": "Si6–F8", "group": "F", "length_ang": 1.645, "bond_order": 0.59, "charge": -0.61, "hydrogen_bonds_accepted": 0, "angle_from_the_leaving_atom": 71}, {"atoms": "Si6–F9", "group": "F", "length_ang": 1.629, "bond_order": 0.59, "charge": -0.61, "hydrogen_bonds_accepted": 0, "angle_from_the_leaving_atom": 176}, {"atoms": "Si6–F10", "group": "F", "length_ang": 1.673, "bond_order": 0.54, "charge": -0.64, "hydrogen_bonds_accepted": 0, "angle_from_the_leaving_atom": 82}, {"atoms": "Si6–O12", "group": "OH", "length_ang": 1.705, "bond_order": 0.62, "charge": -0.82, "hydrogen_bonds_accepted": 1, "angle_from_the_leaving_atom": 75}], "other_changing_bonds": [{"atoms": "O11–H26", "length_ang": 1.077, "bond_order": 0.56}, {"atoms": "O12–H26", "length_ang": 1.388, "bond_order": 0.26}], "other_imaginary_modes_counted_as_real_per_cm": ["22i"]}, {"point": "the products' complex", "molecules": "SiHOF₄⁻ + SiC₃H₁₀O + H₃O⁺ + H₂O", "free_energy_at_25_C_kJ_per_mol": {"ωB97M-V": 18.4, "PBE0-D3(BJ)": 18.1, "r²SCAN-D4": 11.5, "LC-ωPBE-D3(BJ)": 17.9, "ωB97M-V in C-PCM": 29.9}, "energy_without_thermal_terms_by_ωB97M-V_kJ_per_mol": -44.6, "centre": "Si6", "centre's_charge": 2.06, "centre's_neighbours": [{"atoms": "Si6–O5", "group": "OH(Si), which leaves", "length_ang": 3.903, "bond_order": 0, "charge": -0.83, "hydrogen_bonds_accepted": 1}, {"atoms": "Si6–F7", "group": "F", "length_ang": 1.632, "bond_order": 0.6, "charge": -0.6, "hydrogen_bonds_accepted": 0}, {"atoms": "Si6–F8", "group": "F", "length_ang": 1.632, "bond_order": 0.6, "charge": -0.6, "hydrogen_bonds_accepted": 0}, {"atoms": "Si6–F9", "group": "F", "length_ang": 1.687, "bond_order": 0.53, "charge": -0.64, "hydrogen_bonds_accepted": 0}, {"atoms": "Si6–F10", "group": "F", "length_ang": 1.705, "bond_order": 0.49, "charge": -0.61, "hydrogen_bonds_accepted": 1}, {"atoms": "Si6–O12", "group": "OH", "length_ang": 1.667, "bond_order": 0.69, "charge": -0.87, "hydrogen_bonds_accepted": 1}]}], "barrier": {"at_25_C_kJ_per_mol": {"ωB97M-V": 43.3, "PBE0-D3(BJ)": 49.2, "r²SCAN-D4": 40.3, "LC-ωPBE-D3(BJ)": 45.6, "ωB97M-V in C-PCM": 62.0}, "range_over_the_methods_kJ_per_mol": 21.7, "that_range_as_percent_of_ωB97M-V's_barrier": 50, "by_ωB97M-V_it_runs": "from intermediate 2 to saddle 3", "its_parts_by_ωB97M-V_kJ_per_mol": {"energy_in_a_vacuum": 100.0, "the_continuum": -46.4, "zero_point_energy": -7.2, "thermal_enthalpy": -0.2, "minus_T_times_entropy": -2.9}, "the_same_rise_by_the_structures'_B3LYP-D4_kJ_per_mol": 36.9}, "rates": [{"celsius": 25, "barrier_by_ωB97M-V_kJ_per_mol": 43.3, "log10_of_the_rate_per_second_with_1_mol_per_L_of_etchant": {"ωB97M-V": 5.2, "PBE0-D3(BJ)": 4.2, "r²SCAN-D4": 5.7, "LC-ωPBE-D3(BJ)": 4.8, "ωB97M-V in C-PCM": 1.9}, "log10_of_the_dilute_rate_constant_from_the_separate_reactants_by_ωB97M-V_L_per_mol_s": 5.2}, {"celsius": 80, "barrier_by_ωB97M-V_kJ_per_mol": 54.5, "log10_of_the_rate_per_second_with_1_mol_per_L_of_etchant": {"ωB97M-V": 4.8, "PBE0-D3(BJ)": 3.9, "r²SCAN-D4": 5.2, "LC-ωPBE-D3(BJ)": 4.5, "ωB97M-V in C-PCM": 2.0}}], "net_reaction": {"about": "That bond's reaction with the neutral reagent, between separate molecules in the continuum with no explicit water, each at 1 mol/L but for water, which is pure. Against eight measured equilibria, ωB97M-V's net reactions are 28 kJ/mol (109%) too favourable for the four in which HF replaces a borate's OH, and 6 (47%) off on average for the rest. Against the NBS tables (Wagman et al., J. Phys. Chem. Ref. Data 11, Suppl. 2, 1982), ωB97M-V in SMD hydrates a lone HF 14 kJ/mol (43%) too weakly, and a water 4 kJ/mol (16%) too strongly, which by itself makes the side with HF too high.", "smiles": "C[Si](C)(C)O[Si](F)(F)F + F >> C[Si](C)(C)O + F[Si](F)(F)F", "free_energy_at_25_C_kJ_per_mol": {"ωB97M-V": 0.4, "PBE0-D3(BJ)": 2.4, "r²SCAN-D4": -3.7, "LC-ωPBE-D3(BJ)": 5.7, "CCSD(T)": -1.7, "ωB97M-V in C-PCM": 2.8}, "energy_without_thermal_terms_by_ωB97M-V_kJ_per_mol": 8.8}, "other_saddles_or_held_points": {"about": "These are the structures' own B3LYP-D4 energies, with no thermal terms, above the reactants' complex. None is on the paths above.", "list": [{"between": ["intermediate 2", "an adduct"], "is_a_saddle": true, "energy_kJ_per_mol": -10.3, "changing_bonds_ang": ["O–H 1.27", "O–H 1.16"]}, {"between": ["an adduct", "an adduct"], "is_a_saddle": true, "energy_kJ_per_mol": 4.3, "changing_bonds_ang": ["Si–O 1.80", "F–H 1.03", "O–H 1.06", "O–H 1.43", "O–H 1.38"]}, {"between": ["the reactants' complex", "an adduct"], "is_a_saddle": false, "energy_kJ_per_mol": 6.9, "changing_bonds_ang": ["Si–O 3.37"]}, {"between": ["intermediate 2", "an adduct"], "is_a_saddle": true, "energy_kJ_per_mol": 15.2, "changing_bonds_ang": ["O–H 1.52", "O–H 2.36", "O–H 1.03"]}, {"between": ["an adduct", "an adduct"], "is_a_saddle": true, "energy_kJ_per_mol": 19.3, "changing_bonds_ang": ["Si–F 2.29", "F–H 1.05", "O–H 1.33"]}, {"between": ["the products' complex", "an adduct"], "is_a_saddle": true, "energy_kJ_per_mol": 25.9, "changing_bonds_ang": ["O–Si 2.33", "O–H 1.10", "O–H 1.35"]}]}, "starts_in_the_search": 9534, "series": ["SiF₃ bound to another Si through O, in which what changes is the group that leaves", "SiF₃–OSi(CH₃)₃ with each etchant"], "structures_ang": {"the separate cluster": ["C 1.600 0.469 -0.942", "Si 0.142 -0.435 -0.227", "C 0.610 -1.481 1.236", "C -0.806 -1.387 -1.507", "O -0.926 0.749 0.353", "Si -1.264 2.105 1.062", "F -1.073 2.047 2.640", "F -2.774 2.532 0.816", "F -0.369 3.318 0.557", "H 1.290 1.130 -1.768", "H 2.099 1.084 -0.174", "H 2.338 -0.249 -1.336", "H 1.304 -2.281 0.927", "H -0.279 -1.954 1.684", "H 1.109 -0.876 2.010", "H -1.126 -0.730 -2.333", "H -1.702 -1.856 -1.069", "H -0.175 -2.185 -1.931"], "the reactants' complex": ["C 0.062 -1.850 -1.307", "Si -0.835 -0.225 -1.246", "C -2.263 -0.243 -0.059", "C -1.348 0.349 -2.939", "O 0.273 0.914 -0.651", "Si 1.058 2.261 -0.848", "F 0.651 2.996 -2.203", "F 0.777 3.326 0.295", "F 2.630 2.068 -0.950", "F 2.204 1.273 1.845", "O 2.440 -1.076 1.383", "O 0.132 -1.766 2.539", "O -0.361 0.934 2.841", "H 0.358 -2.179 -0.300", "H 0.967 -1.778 -1.932", "H -0.592 -2.626 -1.741", "H -1.949 -0.584 0.939", "H -2.706 0.761 0.038", "H -3.047 -0.929 -0.423", "H -2.062 -0.368 -3.378", "H -1.839 1.335 -2.895", "H -0.481 0.424 -3.615", "H 2.337 0.278 1.617", "H 1.601 -1.449 1.780", "H 2.385 -1.256 0.431", "H 0.242 -2.171 3.412", "H -0.146 -0.833 2.716", "H -1.000 1.216 2.168", "H 0.511 1.201 2.484"], "saddle 1": ["C 2.711 -0.783 0.906", "Si 0.901 -0.420 1.131", "C 0.516 0.152 2.858", "C -0.183 -1.848 0.639", "O 0.505 0.904 0.141", "Si 1.004 1.785 -1.094", "F 1.044 3.281 -0.463", "F 2.525 1.693 -1.565", "F -0.048 2.068 -2.262", "F 1.031 -0.190 -2.187", "O -3.029 0.216 -1.668", "O -1.063 -1.112 -2.706", "O -2.271 1.565 0.571", "H 3.325 0.100 1.147", "H 2.935 -1.092 -0.127", "H 3.014 -1.601 1.581", "H 1.120 1.034 3.126", "H -0.549 0.420 2.957", "H 0.735 -0.648 3.584", "H -0.085 -2.661 1.377", "H -1.241 -1.544 0.606", "H 0.096 -2.246 -0.349", "H 0.007 -0.642 -2.422", "H -3.357 0.883 -2.290", "H -2.786 0.717 -0.847", "H -1.118 -2.010 -2.339", "H -1.820 -0.579 -2.280", "H -1.311 1.388 0.582", "H -2.607 1.170 1.391"], "intermediate 1": ["C 2.425 -0.159 1.766", "Si 0.720 0.421 1.290", "C 0.787 1.864 0.114", "C -0.294 0.843 2.794", "O -0.096 -0.854 0.548", "Si 0.291 -2.174 -0.358", "F 1.557 -3.120 0.056", "F -0.742 -3.183 0.511", "F -0.578 -2.481 -1.710", "F 1.376 -1.266 -1.351", "O -2.628 -0.034 -0.117", "O 0.214 0.448 -3.066", "O -2.231 0.532 -2.533", "H 2.375 -1.045 2.421", "H 3.027 -0.418 0.881", "H 2.954 0.638 2.314", "H 1.187 2.753 0.628", "H -0.220 2.113 -0.261", "H 1.433 1.649 -0.751", "H -1.316 1.144 2.512", "H 0.165 1.679 3.348", "H -0.367 -0.020 3.476", "H 0.684 -0.155 -2.445", "H -1.774 -0.393 0.226", "H -3.281 -0.742 0.007", "H 0.611 1.323 -2.926", "H -1.195 0.490 -2.739", "H -2.676 -0.120 -3.103", "H -2.413 0.267 -1.532"], "saddle 2": ["C -1.604 1.544 -0.458", "Si -0.721 0.775 0.992", "C -1.872 0.362 2.397", "C 0.622 1.926 1.588", "O 0.098 -0.625 0.495", "Si -0.437 -2.180 0.072", "F -2.005 -1.608 -0.094", "F -0.794 -3.296 -1.101", "F -0.697 -2.982 1.471", "F 1.173 -2.637 -0.094", "O 2.560 -0.229 0.081", "O -0.066 -0.865 -2.449", "O 2.282 0.448 -2.297", "H -2.390 0.885 -0.855", "H -0.892 1.767 -1.270", "H -2.072 2.495 -0.152", "H -2.694 -0.295 2.077", "H -1.325 -0.139 3.213", "H -2.310 1.289 2.805", "H 1.213 1.473 2.400", "H 0.166 2.853 1.976", "H 1.311 2.205 0.774", "H 1.429 -0.030 -2.487", "H 3.017 -1.088 0.127", "H 2.539 0.063 -0.942", "H -0.208 -1.518 -3.152", "H 1.559 -0.420 0.312", "H -0.819 -0.258 -2.517", "H 2.938 0.086 -2.914"], "intermediate 2": ["C -0.594 -2.193 -0.458", "Si -1.296 -0.487 -0.241", "C -2.476 0.014 -1.581", "C -2.053 -0.286 1.446", "O 0.020 0.645 -0.241", "Si 1.300 1.092 -1.530", "F 0.573 -0.034 -2.528", "F 2.030 2.016 -0.346", "F 2.509 1.399 -2.640", "F 0.337 2.344 -2.063", "O 2.333 -0.610 1.719", "O 2.344 -0.342 -0.852", "O 0.607 1.534 2.173", "H -1.406 -2.936 -0.384", "H 0.140 -2.412 0.333", "H -0.104 -2.313 -1.435", "H -2.027 -0.087 -2.579", "H -3.372 -0.628 -1.538", "H -2.800 1.058 -1.445", "H -1.343 -0.552 2.245", "H -2.925 -0.955 1.533", "H -2.400 0.747 1.615", "H 1.002 2.419 2.224", "H 3.208 -0.486 2.119", "H 1.785 0.138 2.046", "H 2.367 -0.461 0.162", "H 2.135 -1.208 -1.240", "H 0.209 1.061 0.654", "H -0.104 1.521 2.833"], "saddle 3": ["C -2.539 -0.259 1.618", "Si -1.534 -0.370 0.045", "C -0.561 -1.967 0.049", "C -2.615 -0.260 -1.470", "O -0.512 0.951 -0.045", "Si 1.816 1.230 -2.054", "F 0.870 0.334 -3.115", "F 0.777 2.490 -2.251", "F 3.032 1.483 -3.108", "F 2.525 2.053 -0.781", "O 2.657 -0.402 1.214", "O 2.132 -0.203 -1.186", "O 1.065 1.310 2.285", "H -3.237 -1.110 1.697", "H -3.129 0.672 1.652", "H -1.883 -0.279 2.505", "H 0.199 -1.968 0.848", "H -1.236 -2.822 0.224", "H -0.050 -2.137 -0.912", "H -3.211 0.668 -1.467", "H -3.312 -1.113 -1.512", "H -2.006 -0.273 -2.389", "H 1.476 2.170 2.473", "H 2.046 0.257 1.704", "H 2.413 -1.298 1.509", "H 2.434 -0.326 0.164", "H 1.729 -1.006 -1.550", "H 0.033 1.132 0.746", "H 0.621 1.044 3.107"], "the products' complex": ["C -0.683 -2.874 0.605", "Si 0.591 -1.515 0.634", "C 2.330 -2.159 0.490", "C 0.368 -0.423 2.126", "O 0.369 -0.575 -0.764", "Si -2.610 1.838 -0.033", "F -2.771 1.757 1.588", "F -2.976 3.264 -0.738", "F -4.203 1.317 -0.227", "F -1.007 2.378 0.180", "O 0.895 3.142 -1.573", "O -2.023 0.561 -0.931", "O 2.039 0.904 -1.815", "H -1.702 -2.453 0.595", "H -0.564 -3.514 -0.284", "H -0.588 -3.510 1.501", "H 2.455 -2.764 -0.422", "H 3.057 -1.330 0.457", "H 2.578 -2.793 1.358", "H 1.069 0.428 2.104", "H -0.657 -0.022 2.173", "H 0.551 -0.994 3.052", "H 1.334 0.226 -1.368", "H -0.519 -0.133 -0.863", "H 0.173 2.946 -0.933", "H 1.615 1.856 -1.750", "H 1.448 3.815 -1.146", "H -2.698 -0.051 -1.260", "H 2.130 0.678 -2.758"]}, "run_times": ["search by a learned potential (OrbMol-v2) plus a model of solvation (29 atoms): 1,002 s on 32 vCPUs (AMD EPYC).", "convergence of saddles, with the descents to their ends, by B3LYP-D4 in C-PCM water, in PySCF, 9 runs (29 atoms): 506 to 1,091 s each on 8 vCPUs (AMD EPYC, Intel Xeon).", "relaxation of the lowest candidates by B3LYP-D4 in C-PCM water, in PySCF, 7 runs (18 to 29 atoms): 47 to 669 s each on 8 vCPUs (AMD EPYC, Intel Xeon).", "vibrations by B3LYP-D4 in C-PCM water, in PySCF, 7 runs (29 atoms): 605 to 761 s each on 32 vCPUs (AMD EPYC, Intel Xeon).", "def2-TZVPD single points in PySCF, in four functionals in SMD water, and in ωB97M-V also in C-PCM and a vacuum, 9 runs (29 atoms): 559 to 733 s each on 8 vCPUs (AMD EPYC, Intel Xeon).", "search by a learned potential (OrbMol-v2) plus a model of solvation, 3 runs (11 to 18 atoms): 20 to 238 s each on 16 vCPUs (AMD EPYC, Intel Xeon).", "vibrations by B3LYP-D4 in C-PCM water, in PySCF (18 atoms): 258 s on 16 vCPUs (AMD EPYC).", "relaxation of the lowest candidates by B3LYP-D4 in C-PCM water, in PySCF, 4 runs (2 to 15 atoms): 12 to 117 s each on 4 vCPUs (AMD EPYC, Intel Xeon).", "vibrations by B3LYP-D4 in C-PCM water, in PySCF, 4 runs (2 to 15 atoms): 7 to 264 s each on 4 vCPUs (AMD EPYC).", "search by a learned potential (OrbMol-v2) plus a model of solvation, 2 runs (2 to 5 atoms): 11 to 22 s each on 4 vCPUs (AMD EPYC, Intel Xeon).", "def2-TZVPD single points in PySCF, in four functionals in SMD water, and in ωB97M-V also in C-PCM and a vacuum, 5 runs (2 to 18 atoms): 11 to 209 s each on 4 vCPUs (AMD EPYC, Intel Xeon)."]}